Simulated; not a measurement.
{"formula": "CdFe2AsO4", "space_group": "C2/c", "property": "electric field gradients and quadrupole couplings", "method": {"name": "r²SCAN+U (U = 2.5 eV on Fe)", "program": "dft", "known_error": "In our tests on 74 crystals, none a known magnet or with a U, 83 quadrupole couplings lay typically 10% from the measured ones, but small ones can be far off, and in four salts with nearly degenerate d orbitals Fe's Mössbauer splittings were mostly 1.6 to 3 times too large."}, "notes": ["The gradients are for atoms at rest. Vzz is the tensor's principal value of largest size. A coupling is the size of eQVzz/h, for the isotope's tabulated quadrupole moment Q (Stone, IAEA, INDC(NDS)-0833, 2021). A site's number counts its element's sites in the structure's order.", "The gradients are those of the magnetic state, whose order, uneven filling of the orbitals or slight distortion can give a site a gradient or an asymmetry that the structure's symmetry forbids. Where it makes a site's atoms differ, the largest is given. An NQR line leaves out the hyperfine field of that order, which would split it.", "The remaining notes are on the crystal's structure and ground state.", "In our tests on oxides, the gap in r²SCAN with a U missed measured ones by 0.5 eV on average, and was about as often too wide as too narrow.", "r²SCAN+U can choose the wrong magnetic order, or give one to a crystal that really has none."], "caution": "Some of these results are doubtful; see the notes after them.", "structure": {"cell": {"a": 8.469, "b": 8.846, "c": 6.251, "beta": 124.76}, "sites": [["Cd", "4c", 0.25, 0.25, 0], ["Fe", "4a", 0, 0, 0], ["Fe", "4d", 0.25, 0.25, 0.5], ["As", "4b", 0, 0.5, 0], ["O", "8f", 0.0269, 0.2574, 0.5239], ["O", "8f", 0.2056, 0.012, 0.3767]], "relaxed_in": "r²SCAN+U (U = 2.5 eV on Fe)", "starting_structure": "a calculated one from the Alexandria database"}, "values": {"sites": {"Cd": {"Vzz_1e21_V_per_m2": 8.54, "asymmetry": 0.72}, "Fe1": {"Vzz_1e21_V_per_m2": 8.09, "asymmetry": 0.4}, "Fe2": {"Vzz_1e21_V_per_m2": -10.0, "asymmetry": 0.13}, "As": {"Vzz_1e21_V_per_m2": -32.4, "asymmetry": 0.06, "Vzz_axis": "at 88° to its shortest bond (to O)", "isotope": "75As", "quadrupole_coupling_size_MHz": 243, "highest_NQR_line_MHz": 122}, "O1": {"Vzz_1e21_V_per_m2": -3.04, "asymmetry": 0.55, "isotope": "17O", "quadrupole_coupling_size_MHz": 1.88, "highest_NQR_line_MHz": 0.537}, "O2": {"Vzz_1e21_V_per_m2": -3.29, "asymmetry": 0.91, "isotope": "17O", "quadrupole_coupling_size_MHz": 2.03, "highest_NQR_line_MHz": 0.546}}}, "ground_state": {"method": "r²SCAN+U", "program": "dft", "energy_above_hull_meV_per_atom": 351, "magnetic_order": "antiferromagnetic"}, "notes_on_the_results": {"notes": ["Among the atoms of As, Vzz lies along 2 different directions.", "By Löwdin's projections, As's p orbital along the axis of Vzz holds 1.14 electrons, and the two across it 0.65 each on average. These counts move charge from anions to cations, so they compare only between sites with like neighbours, and to about 0.03 electron. In our tests such counts followed large changes of a gradient, but not always those of about 10%.", "Where the asymmetry is near 1, Vzz's sign and axis say little.", "The remaining notes are on the crystal's structure and ground state.", "The electrons with a U may settle in several states, and this is the lowest that a search found in this cell."]}, "run_times": {"this_property": ["r²SCAN+U single point with electric field gradients (16 atoms, 6×6×6 k-mesh, spin-polarised): 67 s on 16 vCPUs (Intel Xeon).", "r²SCAN+U single point (16 atoms, 6×6×6 k-mesh, spin-polarised): 1.8 min on 16 vCPUs (Intel Xeon).", "Together these used 46 vCPU-minutes."]}}